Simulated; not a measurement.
{"formula": "FeV2O4", "space_group": "C2/c", "property": "effective masses", "method": {"name": "r²SCAN+U without spin–orbit coupling or phonons, as the bare bands' conductivity masses, averaged over each edge's carriers at 300 K", "program": "The DFT code and BoltzTraP2 26.3.1"}, "notes": ["A carrier's mass is the harmonic mean over directions.", "The distance to the next band is the least at one k-point, among the states within 0.1 eV of the edge.", "A density-of-states mass is that of one band with both spins which would hold as many carriers.", "The moments are held in their order, which a real crystal may have lost at 300 K. Another order, even of nearly the same energy, can halve or double a heavy mass.", "These masses can depend strongly on the U, and with the same U two codes differed by a quarter in one of our tests. Real carriers in such a crystal may hop as small polarons, which are left out.", "Coordinates of k are in the reciprocal axes of the conventional cell.", "The remaining notes are on the crystal's structure and ground state.", "In our tests on oxides, the gap in r²SCAN with a U missed measured ones by 0.5 eV on average, and was about as often too wide as too narrow.", "r²SCAN+U can choose the wrong magnetic order, or give one to a crystal that really has none.", "With a U, an order of the d orbitals can distort a crystal far more than it really does."], "caution": "Some of these results are doubtful; see the notes after them.", "structure": {"cell": {"a": 8.549, "b": 8.166, "c": 6.097, "beta": 134.45}, "sites": [["Fe", "4e", 0, 0.3761, 0.25], ["V", "4a", 0, 0, 0], ["V", "4c", 0.25, 0.25, 0], ["O", "8f", 0.0115, 0.2447, 0.5402], ["O", "8f", 0.221, 0.0055, 0.9747]], "relaxed_in": "r²SCAN+U (U = 2.5 eV on Fe and 1 eV on V)", "starting_structure": "a measured one from the Crystallography Open Database"}, "values": {"electron_mass_mₑ": 13, "electron_masses_by_direction_mₑ": {"at 3° from the normal to the bc plane": 7.4, "along b": 20, "at 3° from c": 22}, "electron_density_of_states_mass_mₑ": 8.2, "effective_density_of_conduction_states_at_300_K_per_cm3": 5.9e+20, "conduction_bottom_at": "zone-boundary point k = (0, 1, 0)", "distance_to_the_next_conduction_band_of_its_spin_eV": 0.03, "distance_to_the_conduction_bottom_of_the_other_spin_eV": 0.35, "hole_mass_mₑ": 4.8, "hole_masses_by_direction_mₑ": {"at 5° from the normal to the ab plane": 3.7, "at 5° from a": 4.3, "along b": 8.2}, "hole_density_of_states_mass_mₑ": 4.5, "effective_density_of_valence_states_at_300_K_per_cm3": 2.4e+20, "valence_top_at": "near k = (0.93, 0, −0.29)", "distance_to_the_next_valence_band_of_its_spin_eV": 0.0, "distance_to_the_valence_top_of_the_other_spin_eV": 1.69}, "ground_state": {"method": "r²SCAN+U", "program": "dft", "energy_above_hull_meV_per_atom": 0, "magnetic_order": "ferrimagnetic"}, "notes_on_the_results": {"notes": ["HSE06 puts the conduction bottom at Γ, so the electrons' masses may differ from these.", "The gap of these bands, 1.08 eV, is well under HSE06's, 2.22, but HSE06 can overstate the gaps of such compounds, so either may be the nearer.", "The remaining notes are on the crystal's structure and ground state.", "The crystal's structure is within 0.1 Å of space group Fddd.", "The crystal's relaxation began in space group Fd-3m with 14 atoms in the primitive cell, and didn't keep that symmetry.", "The lowest calculated mixture of competing phases rests on the fitted energy of Fe, with which that metal's compounds are usually off by 0.1 eV for each of its atoms, and seldom by over 0.3. Alloys and other metal-rich compounds of Fe are left out in r²SCAN+U, and one of them might lower the mixture."], "on_the_method": {"known_error": "We have no test on magnets or on bands as narrow as its electrons' and holes', whose masses depend strongly on the functional and the U, and whose real carriers often hop as small polarons."}}, "run_times": {"this_property": ["r²SCAN+U single point with band energies, 6 runs (14 atoms, 294 k-points, spin-polarised): from 37 s (bands at 2 k-points) to 1.8 min (bands at 320 k-points) on 16 vCPUs (AMD EPYC), summing to 7.8 min.", "BoltzTraP2, band interpolation and Boltzmann transport (14 atoms, 10 bands, 629 irreducible k-points): 10 s on 4 vCPUs (AMD EPYC).", "Together these used 2.1 vCPU-hours."]}}